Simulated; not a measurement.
{"formula": "AgAlO2", "space_group": "R-3m", "property": "thermal expansion", "method": {"name": "the quasi-harmonic approximation to first order (Grüneisen's relation), by finite displacements in r²SCAN", "program": "The DFT code for the forces and stresses, with our own scripts for the phonons and their sums", "known_error": "In our test of r²SCAN on 31 insulators without moments, mostly simple and all bonded in three dimensions, the mean coefficient near 300 K was typically 9% from the measured one, and nine in ten were within 20%, while the seven whose axes were compared, all uniaxial, were typically 1 × 10⁻⁶/K off along an axis and 4 at worst, which a crystal that expands more may exceed."}, "notes": ["The phonons are frozen waves at 9 special wavevectors, in supercells of up to 16 atoms, with the crystal pulled and pushed by up to 0.8%.", "The modes and the stiffness are kept as at 0 K, so above 300 K a real crystal's coefficient usually rises further than these do.", "The full quasi-harmonic approximation, which lets the crystal soften as it swells and here, as a simplification, takes each frequency as a straight line in the strain, tends to overshoot in insulators.", "The listed modes are at the volume of 0 K, and their Grüneisen parameters are for pressure from all sides. A single mode's is less sure than a group's, above all at a low frequency.", "Left out are defects, melting and other changes of phase, and any anharmonicity beyond the modes' shift with strain.", "A mean coefficient is over the directions, and at one temperature unless a range is named. The bulk moduli are Reuss's bound. Those at 0 and 300 K are the static lattice's at those temperatures' volumes, so they have only the softening that comes from swelling. The modes are grouped by frequency, and their Grüneisen parameters are weighted by heat capacity. Those, the thermal pressures and any compliances are at the volume of 0 K with zero-point motion, and the mean coefficient is the thermal pressure over three times the modulus there.", "Wavevectors q are in the reciprocal axes of the conventional cell.", "The remaining notes are on the crystal's structure and ground state.", "r²SCAN puts Cu's and Ag's filled d levels too high, so such a compound's gap is typically 0.8 to 1.5 eV too narrow, and can close."], "values": {"mean_linear_expansion_at_300_K_1e-6_per_K": 7.2, "expansion_by_axis_at_300_K_1e-6_per_K": {"a": 8.8, "b": 8.8, "c": 4.0}, "thermal_pressure_by_axis_at_300_K_MPa_per_K": {"a": 3.8, "b": 3.8, "c": 3.1}, "compliances_at_0_K_per_TPa": {"S11 + S12": 2.63, "S13": -0.34, "S33": 2.12}, "mean_linear_expansion_by_temperature_1e-6_per_K": {"100 K": 2.4, "200 K": 5.4, "300 K": 7.2, "400 K": 8.2, "500 K": 8.7, "700 K": 9.2, "1000 K": 9.5, "1300 K": 9.7}, "mean_linear_expansion_from_300_to_1000_K_1e-6_per_K": 8.9, "fully_quasi_harmonic_expansion_at_300_K_1e-6_per_K": 7.4, "mean_gruneisen_parameter_at_300_K": 1.31, "mean_frequency_by_third_of_the_modes_cm-1": {"lowest": 152, "middle": 408, "highest": 599}, "gruneisen_parameter_by_third_of_the_modes": {"lowest": 1.2, "middle": 1.4, "highest": 1.3}, "part_of_mean_expansion_by_third_of_the_modes_1e-6_per_K": {"lowest": 2.9, "middle": 2.6, "highest": 1.7}, "thermal_pressure_at_300_K_MPa_per_K": 3.6, "zero_point_swelling_percent_of_volume": 0.83, "volume_at_300_K_Å3_per_atom": 11.14, "density_at_300_K_g_per_cm3": 6.22, "static_bulk_modulus_GPa": 172, "bulk_modulus_at_0_K_GPa": 167, "bulk_modulus_at_300_K_GPa": 165, "heat_capacity_at_constant_pressure_at_300_K_J_per_K_mol_atoms": 18.5, "specific_heat_at_300_K_J_per_g_K": 0.444, "calculated_wavevectors": [{"at": "q = (0, 0, 3/4)", "percent_of_zone": 6.2, "modes_as_cm-1_and_gruneisen_parameter": [[24, -3.7], [24, -3.7], [83, -1.4], [83, -1.4], [118, 1.6], [343, 1.62], [413, 1.17], [413, 1.17], [472, 1.93], [472, 1.93], [718, 1.19], [807, 1.05]]}, {"at": "q = (1/4, 0, 1/4)", "percent_of_zone": 6.2, "modes_as_cm-1_and_gruneisen_parameter": [[77, 1.1], [92, 0.4], [122, 2.1], [219, 0.82], [334, 1.5], [351, 1.15], [410, 1.23], [465, 1.73], [493, 1.81], [584, 1.24], [637, 1.33], [703, 0.99]]}, {"at": "q = (0, 1/4, 1/2)", "percent_of_zone": 12.5, "modes_as_cm-1_and_gruneisen_parameter": [[78, 0.9], [101, 0.9], [124, 2.0], [216, 0.92], [321, 1.47], [358, 1.17], [405, 1.25], [464, 1.79], [496, 1.78], [590, 1.16], [631, 1.39], [701, 1.0]]}, {"at": "q = (0, 1/4, 5/4)", "percent_of_zone": 6.2, "modes_as_cm-1_and_gruneisen_parameter": [[80, 0.7], [119, 2.1], [166, 1.4], [210, 0.92], [287, 1.45], [342, 1.26], [409, 1.27], [466, 1.73], [495, 1.77], [579, 1.25], [631, 1.24], [712, 1.06]]}, {"at": "q = (1/4, 0, 1)", "percent_of_zone": 12.5, "modes_as_cm-1_and_gruneisen_parameter": [[78, 0.9], [120, 2.1], [152, 1.3], [213, 0.81], [306, 1.38], [335, 1.35], [413, 1.25], [467, 1.69], [492, 1.81], [571, 1.26], [640, 1.26], [713, 1.04]]}, {"at": "q = (0, 1/2, 1/4)", "percent_of_zone": 18.8, "modes_as_cm-1_and_gruneisen_parameter": [[97, 1.4], [157, 1.7], [161, 2.1], [310, 0.79], [320, 0.63], [378, 1.62], [469, 1.73], [490, 1.79], [517, 1.68], [586, 1.33], [634, 1.01], [658, 1.1]]}, {"at": "q = (1/4, 1/4, 3/4)", "percent_of_zone": 12.5, "modes_as_cm-1_and_gruneisen_parameter": [[115, 2.0], [144, 2.2], [155, 1.5], [305, 0.98], [378, 0.82], [437, 1.86], [458, 1.8], [466, 1.9], [489, 0.86], [588, 1.49], [619, 1.22], [661, 1.04]]}, {"at": "q = (1/4, 1/4, 0)", "percent_of_zone": 12.5, "modes_as_cm-1_and_gruneisen_parameter": [[114, 2.0], [142, 1.1], [147, 2.4], [311, 0.98], [380, 0.84], [439, 1.74], [464, 1.74], [471, 2.04], [488, 0.85], [584, 1.55], [630, 1.28], [649, 0.92]]}, {"at": "q = (1/4, 1/4, 3/2)", "percent_of_zone": 12.5, "modes_as_cm-1_and_gruneisen_parameter": [[116, 1.9], [145, 2.4], [163, 1.4], [299, 1.01], [375, 0.8], [441, 1.98], [448, 1.76], [462, 1.83], [491, 0.86], [590, 1.43], [615, 1.24], [669, 1.07]]}]}, "measured": ["Measured on AlAgO2 (P63/mmc): volume 11.09 Å³/atom (diffraction)."], "structure": {"cell": {"a": 2.88, "c": 18.39}, "sites": [["Ag", "3a", 0, 0, 0], ["Al", "3b", 0, 0, 0.5], ["O", "6c", 0, 0, 0.1148]], "relaxed_in": "r²SCAN", "starting_structure": "a calculated one from the Materials Cloud three-dimensional crystals database, as copied in the data set Massive Atomic Diversity"}, "ground_state": {"method": "r²SCAN", "program": "dft", "energy_above_hull_meV_per_atom": 0, "magnetic_order": "none"}, "notes_on_the_results": {"notes": ["As a check, a set that samples the zone more coarsely (2 special wavevectors, in supercells of up to 16 atoms) gives a mean coefficient of 7.7 × 10⁻⁶/K and a mean Grüneisen parameter of 1.40, both at 300 K. Along an axis the two sets' coefficients differ by up to 0.5 × 10⁻⁶/K. Both sets were chosen by the learned potentials PET-OMAD and PET-MAD, which give 8.4 and 8.0 × 10⁻⁶/K for the mean coefficient at 300 K, on structures that the potentials relaxed and DFT didn't.", "In the coarser set of wavevectors, the Grüneisen parameters of the groups of modes differ by up to 0.18, and their mean frequencies by up to 1%.", "Modes with a negative Grüneisen parameter cancel 5% of what the rest adds to the mean coefficient. In the coarser set that share is 0%.", "In DFT the crystal has no imaginary mode at the wavevectors that were calculated for these numbers, near the volume that zero-point motion gives it. It is stable throughout the zone in the learned potentials PET-OMAD, PET-MAD and PET-OMat, on structures that the potentials relaxed and DFT didn't.", "A separate calculation of its harmonic spectrum, by frozen waves, found no imaginary mode at its own wavevectors."]}, "run_times": {"this_property": ["The learned potential PET-OMAD, relaxation, and quasi-harmonic phonons in supercells (4-atom unit cell): 42 s on 4 vCPUs (Intel Xeon).", "The learned potential PET-MAD, relaxation, and quasi-harmonic phonons in supercells (4-atom unit cell): 44 s on 4 vCPUs (Intel Xeon).", "The learned potential PET-OMat, relaxation, and quasi-harmonic phonons in supercells (4-atom unit cell): 40 s on 4 vCPUs (Intel Xeon).", "r²SCAN single point, 12 runs (4 atoms, 578 k-points): 7 to 14 s each on 4 vCPUs (Intel Xeon), summing to 1.8 min.", "r²SCAN single point, 144 runs (16 atoms): from 11 s (144 k-points) to 33 s (128 k-points) on 16 vCPUs (Intel Xeon), summing to 39 min.", "Together these used 11 vCPU-hours."]}}